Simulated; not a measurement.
{"formula": "In(SeO3)(OH)", "space_group": "P-1", "property": "band gap under pressure", "method": {"name": "r²SCAN, from cells of slightly less and more volume with the shape and atoms relaxed, at 0 K", "program": "dft", "known_error": "In our tests of r²SCAN on nine mostly stiff crystals without moments, the gap's dE/d ln V was on average 1.0 eV from the measured one and its dE/dP 7 meV per GPa, though a soft crystal's error per GPa can be many times that."}, "notes": ["The remaining notes are on the crystal's structure and ground state.", "The gap in r²SCAN is typically 20 to 30% too narrow, by our tests."], "caution": "The crystal's structure or ground state is in some doubt; see the notes after the results.", "structure": {"cell": {"a": 5.686, "b": 8.051, "c": 8.171, "alpha": 87.96, "beta": 79.69, "gamma": 83.1}, "sites": [["In", "2i", 0.1075, 0.0211, 0.1857], ["In", "2i", 0.308, 0.6853, 0.4862], ["H", "2i", 0.1564, 0.2393, 0.3918], ["H", "2i", 0.4873, 0.0792, 0.6972], ["Se", "2i", 0.102, 0.3596, 0.765], ["Se", "2i", 0.4285, 0.7297, 0.8817], ["O", "2i", 0.0082, 0.2146, 0.3598], ["O", "2i", 0.1432, 0.1565, 0.7074], ["O", "2i", 0.151, 0.5647, 0.3056], ["O", "2i", 0.1677, 0.8656, 0.959], ["O", "2i", 0.3269, 0.4367, 0.615], ["O", "2i", 0.3549, 0.8826, 0.3148], ["O", "2i", 0.36, 0.1806, 0.0469], ["O", "2i", 0.4737, 0.7852, 0.678]], "relaxed_in": "r²SCAN", "starting_structure": "a calculated one from the Materials Project"}, "values": {"gap_slope_with_pressure_meV_per_GPa": 87.6, "gap_slope_with_log_volume_eV": -3.64, "least_direct_gap_slope_with_log_volume_eV": -3.64, "hydrostatic_bulk_modulus_GPa": 41.5}, "ground_state": {"method": "r²SCAN", "program": "dft", "energy_above_hull_meV_per_atom": 0, "band_gap_eV": 4.24, "magnetic_order": "none"}, "notes_on_the_results": {"notes": ["With 2% less and more volume (steps of 0.02 in ln V), and the shape and atoms relaxed, the pressure changes by +0.87 and −0.79 GPa, which is a bulk modulus of 41.5 GPa. Each 1% of volume changes a by 0.26%, b by 0.39% and c by 0.38%, and the angles too.", "The r²SCAN gap changes by +69 meV when squeezed and by −76 meV when stretched, so dE/d ln V is −3.64 eV and dE/dP is 87.6 meV per GPa.", "The gap stays direct, so the least direct gap has nearly the same slope.", "The remaining notes are on the crystal's structure and ground state.", "Learned potentials relaxed some other structures of this formula and put them higher, and DFT didn't calculate them, so one may still be lower."]}, "run_times": {"this_property": ["r²SCAN relaxation in a fixed cell, 11 runs (28 atoms, 112 k-points): from 46 s to 1.9 min (both of those: 8 steps) on 16 vCPUs, summing to 13 min.", "r²SCAN single point with band energies, 3 runs (28 atoms, 32 k-points): from 10 s (bands at 73 k-points) to 27 s (bands at 76 k-points) on 16 vCPUs (AMD EPYC), summing to 60 s.", "Together these used 3.8 vCPU-hours."]}}